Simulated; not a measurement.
{"material": "amorphous Si₆₇H₂₃N₁₀ at 2.330 g/cm³", "nominal_atomic_percent": {"H": 23.0, "N": 10.0, "Si": 67.0}, "how_its_cells_were_made": "Learned potentials (NEPs) cooled 6 melts of about 120 atoms (starting temperature 2700 to 3100 K) at 5.8 to 25 K/ps, at the stated density. Of several coolings of each, the amorphous one of lowest energy was annealed by the learned potential PET-MAD. The amorphous ones were 6 from NEP89. VASP, in r²SCAN+rVV10 without spin, then relaxed each glass's atoms at 0 K. Springs hindered gas molecules from forming while it was hot. The density is an input. So fast a quench leaves far more dangling bonds than a real film has, and the composition may really crystallise or unmix.", "cell": "Number 1 of 6. One cell's values scatter about the glass's.", "atoms_in_the_cell": {"H": 28, "N": 12, "Si": 81}, "structure": {"method": "A learned potential's quench, last relaxed in r²SCAN+rVV10 by our DFT code.", "cubic_cell_side_angstrom": 12.076, "positions_angstrom": {"H": [[5.84, 4.35, 4.09], [9.2, 5.35, 6.88], [6.5, 11.96, 6.2], [11.0, 3.68, 5.81], [5.54, 10.43, 7.85], [6.45, 7.7, 11.11], [6.72, 1.96, 7.48], [4.66, 8.08, 8.98], [9.75, 2.45, 9.48], [5.78, 11.01, 0.26], [9.25, 2.51, 3.88], [3.03, 4.37, 11.1], [3.57, 6.84, 7.7], [4.16, 8.2, 6.77], [5.56, 3.2, 8.81], [6.11, 3.39, 6.41], [8.26, 3.03, 1.53], [7.56, 11.01, 3.98], [1.79, 6.86, 2.83], [7.66, 3.75, 9.22], [2.85, 6.5, 9.95], [8.08, 3.45, 5.7], [4.36, 0.5, 0.73], [8.2, 8.75, 3.82], [3.76, 11.34, 8.67], [9.73, 6.68, 10.93], [9.13, 11.16, 4.85], [4.6, 9.44, 10.61]], "N": [[9.22, 7.8, 8.61], [5.92, 4.37, 6.58], [7.95, 5.59, 4.64], [8.06, 10.15, 7.18], [9.12, 7.86, 5.9], [3.46, 4.43, 8.36], [5.31, 6.67, 5.1], [5.92, 5.75, 9.01], [6.69, 7.82, 7.36], [10.74, 6.33, 4.84], [5.81, 9.58, 5.44], [6.93, 8.02, 10.26]], "Si": [[7.76, 9.5, 10.73], [11.15, 9.27, 3.34], [10.75, 11.92, 11.1], [11.69, 6.73, 1.65], [12.03, 3.75, 10.5], [12.06, 8.33, 10.74], [6.9, 11.7, 2.84], [3.11, 1.57, 6.72], [3.77, 6.44, 4.28], [8.08, 8.04, 2.53], [1.72, 11.73, 2.09], [4.54, 10.48, 4.63], [6.3, 5.25, 5.15], [2.72, 5.99, 8.55], [6.46, 10.56, 6.69], [5.89, 8.06, 1.98], [1.12, 6.66, 11.96], [2.84, 2.82, 8.69], [9.63, 10.52, 9.72], [4.01, 4.9, 2.49], [10.48, 2.75, 8.19], [10.99, 8.81, 0.8], [5.39, 2.69, 11.91], [0.73, 0.19, 10.2], [6.29, 11.28, 10.96], [4.88, 6.35, 0.79], [5.47, 8.04, 6.13], [5.15, 10.2, 2.42], [0.73, 6.12, 7.43], [10.63, 0.24, 2.37], [2.61, 1.65, 3.33], [1.61, 1.17, 0.05], [5.99, 7.47, 8.91], [8.76, 9.47, 0.77], [11.82, 10.97, 0.92], [11.11, 4.98, 8.68], [1.84, 5.47, 5.36], [0.57, 2.13, 8.91], [8.63, 11.83, 1.34], [11.57, 0.58, 5.77], [10.72, 8.67, 8.88], [2.42, 10.21, 5.46], [8.31, 8.43, 7.28], [3.55, 1.81, 10.73], [5.19, 4.47, 8.15], [4.69, 0.09, 9.51], [9.22, 6.15, 5.63], [6.35, 4.84, 11.81], [9.56, 1.17, 6.73], [10.53, 11.22, 4.37], [8.37, 5.74, 2.93], [10.3, 3.36, 12.02], [11.89, 2.74, 5.05], [2.79, 8.01, 2.82], [2.06, 3.08, 5.26], [10.73, 8.08, 5.25], [9.34, 6.33, 9.53], [7.07, 1.41, 10.82], [6.67, 0.96, 8.59], [10.29, 4.89, 1.75], [4.37, 0.75, 4.88], [3.05, 7.74, 0.5], [0.06, 8.38, 7.1], [9.13, 1.37, 11.75], [1.75, 9.85, 7.64], [11.72, 2.02, 1.26], [3.37, 9.7, 11.39], [8.3, 2.18, 4.99], [2.1, 3.66, 1.96], [1.46, 11.97, 6.7], [1.73, 4.45, 11.82], [1.35, 9.72, 3.51], [0.01, 5.88, 3.86], [3.71, 11.26, 1.0], [1.53, 10.01, 10.0], [7.38, 5.11, 9.78], [8.55, 11.61, 8.04], [7.28, 4.15, 1.7], [6.26, 1.6, 3.88], [12.0, 3.66, 2.94], [5.37, 2.99, 2.21]]}}, "density": {"method": "It's an input.", "g_per_cm3": 2.33}, "pressure": {"method": "The static pressure at that density, in r²SCAN+rVV10 by our DFT code.", "known_error": "It was within 1.5 GPa of VASP's in 19 films. It depends on the quench, and isn't a prediction of a deposited film's stress.", "gpa": 3.7}, "thermal_conductivity": {"method": "Calculated by the harmonic theory of Allen and Feldman, in r²SCAN+rVV10 without spin, by our plane-wave PAW DFT code. That relaxed the cell's atoms again at its volume, to 0.003 eV/Å, and found its force constants by perturbation theory, at 500 eV and the k-point (¼, ¼, ¼). They were interpolated to 4×4×4 wavevectors. The long-ranged forces of the Born charges are left out in this cell, where the filled and empty levels at that k-point, which may be a defect's, lie within 0.5 eV, and the levels there are smeared by 0.05 eV. A mode's diffusivity sums its couplings to the others by the heat flux, and we gave that sum's delta function a Gaussian's standard deviation of 1.2 meV, which is four spacings of the lower half of the modes. The modes have Bose–Einstein statistics, and the structure is frozen at every temperature. Anharmonicity, the long free paths of sound waves, any electrons' heat and a film's interfaces are left out.", "known_error": "It failed its check, and can read far too low. For 17 films of silicon nitride, silicon and carbon at room temperature, it gave a median 0.7 of the measured value, and 0.4 to 1.0 for eight in ten. It told them apart no better than one constant does. Hydrogenated silicon came out at a third of the measured value, and a bulk diamond-like carbon at under a tenth. Three carbon films read 0.8 to 1.5 at room temperature, and 0.4 to 0.9 at 100 K.", "cautions": ["Some of these results are doubtful; see the notes after them."], "at_300_k_w_per_m_k": 0.639, "along_x_y_and_z_at_300_k_w_per_m_k": [0.658, 0.647, 0.613], "by_temperature_w_per_m_k": {"100 K": 0.38, "150 K": 0.498, "200 K": 0.568, "250 K": 0.611, "300 K": 0.639, "400 K": 0.672, "500 K": 0.688, "600 K": 0.698}, "notes_on_the_results": {"cautions": ["In this cell, halving or doubling the Gaussian changes the value at 100 K by 11%."]}}, "run_times": ["r²SCAN+rVV10 relaxation, perturbation theory and Allen–Feldman sums in our DFT code (121 atoms): 1,167 s on 16 vCPUs (AMD EPYC)."]}